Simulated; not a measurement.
{"fragment": "SiH2I2", "formula": "SiH2I2", "covered_by": "F*, 20 in the cell, or 14.8 a nm²", "face": "Mo₃Si(110)", "about": "Part of a network of reactions for the thermal atomic layer deposition of Mo3Si on itself. The slab was cut from the crystal at rev-vdW-DF2's lattice (a = 4.891 Å), and is 6.7 Å thick, with its lowest 44% of atoms held and Si outermost. In rev-vdW-DF2 it had the lowest surface energy of 15 endings of 5 low-index faces that aren't polar, each in its smallest cell, at chemical potentials midway between those of the film's equilibria with its two neighbouring solids. In rev-vdW-DF2's tests of this slab with Cl, CO and an adatom, a finer k-mesh than the energies' moved an energy of adsorption by up to 0.008 eV (0.5%), a wider cell (where the site was the same) by 0.005 eV (0.3%), and more held layers by 0.05 eV (3.1%), where the percentages are of those energies' mean size.", "method": "Plane-wave PAW DFT in our DFT code. rev-vdW-DF2 made the structures and vibrations, from starts that learned potentials proposed, and r²SCAN+rVV10, optB88-vdW and RPBE are single points on those structures. optB88-vdW is close kin to rev-vdW-DF2, so their agreement shows little. RPBE has no dispersion, so it binds large fragments too weakly, to the slab and to each other. A star marks what is adsorbed. Energies are electronic, with no zero-point energy unless they say so. PET-MAD ran with D3 dispersion. The slab is Mo48Si24, with its lowest 32 atoms held, in a cell of 1.35 nm² by 25 Å, with a dipole correction. Its k-mesh is 2×2 shifted for structures and 3×3 shifted for energies, which are extrapolated from a Gaussian smearing of 0.2 eV. Each energy had a search for lower electronic states. rev-vdW-DF2's also tested for a magnet, and the other methods have spin only where it found one. In a bond or a structure the slab's atoms are marked (s) and the layer's (l), and z is from the slab's highest atom under the layer alone. Atoms count as bonded within 1.22 times the sum of their covalent radii plus 0.1 Å, and hollows of different stacking aren't told apart. Wavenumbers are with the slab held still, so by the reduced mass the stretch of a bond to one of its atoms is too low, by up to about half where that atom is much the lighter. The layer is held still too, so the stretch of a heavy atom's bond to one of its light atoms can be several times too low. The layer's copies are spectators, and whatever the equation names is added to them. Every structure has that same count, which stay whole on the slab but are arranged anew, and its energy is taken against the layer alone, as its own search arranged it, which needn't be the lowest way. What is added can squeeze the spectators into the rest of a small cell, which can cost more than on a wide face at this coverage. Only a metal atom that is added, bare or in a complex, may bond to spectators, and not if one of its ligands is their like. Any other bond to one counts as another species, and so as another step. Whether such a layer would form, or last at a process's temperature, isn't tested here.", "the_layer_alone_in_rev-vdW-DF2": {"copies_by_their_bonds": {"F to 1 Mo and 1 Si": 13, "F to 1 Si": 7}, "it_rebuilds_the_face": "It moves atoms of the slab by up to about 1.2 Å."}, "known_errors": ["Against 9 binding energies of H, O and small molecules on Ru, Rh and Ir, derived from measurements, the mean absolute error was 0.33 eV (29% of the mean size) in rev-vdW-DF2, 0.49 (43%) in r²SCAN+rVV10, 0.33 (29%) in optB88-vdW and 0.29 (25%) in RPBE. In rev-vdW-DF2, all of them were too strong. RPBE's error is mostly that of NH₃ and two alkanes, which it binds too weakly or not at all. In rev-vdW-DF2, 7 differences between them of over 0.2 eV (0.61 on average) were 25% off, and 100% had the right sign. So rev-vdW-DF2 missed our pass mark (0.2 eV and 25%, with differences under 50% off and 85% right in sign). Trends between faces are barely tested. No measured case had a halogen, a precursor or a large ligand, or was on Mo or a compound.", "That check is of clean faces. Among spectators only two values were checked, water's binding among O on Ru and CO's barrier to burning among O on Rh (with 0.44 of a layer, against the measured 0.5), and the mean absolute error was 0.18 eV (20% of the mean size) in rev-vdW-DF2, 0.33 (37%) in r²SCAN+rVV10, 0.18 (21%) in optB88-vdW and 0.27 (30%) in RPBE. These are too few for a pass.", "A lower arrangement may exist. A fragment that is no step's reactant has seldom had such a start.", "Of 161 random states and tops on covered faces, a search twice as long from another seed found one lower by over 0.1 eV for 29 (18%), by 1.12 eV at most, and only a higher one for 25. It found one for 1 of the 2 that had none.", "In 14 random cases with no spin in the narrower cells, VASP's r²SCAN+rVV10 gave the saddles' heights over their two ends within 0.008 eV of this program's on average (1.0% of their mean size), and 0.04 eV at worst."], "search": "The learned potential PET-MAD relaxed 112 starts, and then 96 changes to the lowest. The starts brought the free molecule down onto the layer or into a hole in it, or took its poses from the clean face, so a lower form may lie behind a barrier. Some were set aside, as it broke up (26 starts); one of the slab's atoms left its site (16 starts); a spectator rose out of contact with the slab (1 start). Another learned potential relaxed the lowest again. DFT relaxed 6 of the proposed structures.", "reaction": "SiH2I2(g) → SiH2I2*", "its_energy_eV": {"covered": {"rev-vdW-DF2": -0.38, "r²SCAN+rVV10": -0.43, "optB88-vdW": -0.54, "RPBE": 0.25, "range": "0.79 eV, 198% of their mean size (0.16 eV without RPBE)", "signs": "differ, but only by RPBE's"}, "clean": {"rev-vdW-DF2": -1.87, "r²SCAN+rVV10": -1.96, "optB88-vdW": -1.75, "RPBE": -0.91}}, "rise_from_the_clean_face_eV": {"rev-vdW-DF2": 1.5, "r²SCAN+rVV10": 1.54, "optB88-vdW": 1.2, "RPBE": 1.15, "range": "0.39 eV, 29% of their mean size (0.34 eV without RPBE)", "signs": "agree"}, "in_rev-vdW-DF2": {"bonded": "it lies clear of the slab", "bonded_on_the_clean_face": "Si to 2 Mo and 2 Si; H to 1 Mo (×2)", "bonds_to_the_slab_Å": "none, and the nearest contact is 3.20 Å", "own_bonds_Å": {"I1–Si2": 2.45, "Si2–H3": 1.48, "Si2–H4": 1.48, "Si2–I5": 2.46}, "bader_charge_e": 0.06, "bader_charges_e": {"I1": -0.5, "Si2": 2.29, "H3": -0.62, "H4": -0.61, "I5": -0.49}, "work_function_eV": {"the_layer_alone": 6.33, "with_it": 6.36}, "wavenumbers_cm-1": "8 15 16 25 30 81 101 314 380 509 653 767 895 2173 2200", "to_the_nearest_spectators_Å": ["Si2–F(l) 3.39", "Si2–F(l) 3.46", "Si2–F(l) 3.46"], "structure_Å": "I1 0.00 0.00 4.23; Si2 -0.43 2.20 3.26; H3 -0.39 2.04 1.78; H4 0.60 3.16 3.74; I5 -2.64 3.09 3.85; F(l) 2.07 2.56 0.99; F(l) -2.59 0.75 0.98; F(l) -1.43 4.04 0.50"}, "notes": ["SiH2I2* is bound differently on the clean face (Si to 2 Mo and 2 Si; H to 1 Mo (×2)), so the two faces' values are of unlike states."], "doubts": ["Some of these results are doubtful; see the notes after them."], "notes_on_the_results": {"doubts": ["SiH2I2*, with the layer, moves an atom of the slab by about 1.17 Å, so it doesn't simply lie on the face as that was cut.", "In rev-vdW-DF2 2 of 6 starts of SiH2I2* didn't stay as they were. The lowest of those became SiHI2* + H*, 0.49 eV above the given state, which may be short-lived.", "On PET-MAD 37 of 112 starts of SiH2I2* broke up, so it may split where it reaches the slab, as most of those starts put it in a ready hole in the layer. Its state is only the lowest that stayed whole.", "In rev-vdW-DF2 2 of 5 starts of SiH2I2* on the clean face didn't stay as they were. The lowest of those became SiHI2* + H*, 0.04 eV below the given state, which may be short-lived.", "On PET-MAD 36 of 112 starts of SiH2I2* on the clean face broke up, so it may split as it lands. Its state is only the lowest that stayed whole."]}, "run_times": ["a search for a fragment's layers with the learned potential PET-MAD (104 atoms): 5,550 s on 16 vCPUs (AMD EPYC).", "anneals by molecular dynamics, and relaxations with a learned potential, and not DFT (92 atoms): 136 s on one shared H100.", "relaxations with a learned potential, and not DFT, 2 runs (92 to 97 atoms): 1 to 2 s each on one shared H100.", "rev-vdW-DF2 relaxation of a slab in our DFT code, 11 runs (92 to 97 atoms): 102 to 360 s each on 16 vCPUs (AMD EPYC, Intel Xeon).", "rev-vdW-DF2 single point on a slab in our DFT code, with a search for lower electronic states, 8 runs (92 to 97 atoms): 34 to 1,191 s each on 16 vCPUs (AMD EPYC, Intel Xeon).", "a search for a fragment's poses with the learned potential PET-MAD (77 atoms): 943 s on 16 vCPUs (AMD EPYC).", "a search for a fragment's poses among spectators with the learned potential PET-MAD (97 atoms): 2,029 s on 16 vCPUs (AMD EPYC).", "r²SCAN+rVV10 single point on a slab in our DFT code, with a search for lower electronic states, 5 runs (92 to 97 atoms): 166 to 704 s each on 16 vCPUs (AMD EPYC, Intel Xeon).", "optB88-vdW single point on a slab in our DFT code, with a search for lower electronic states, 5 runs (92 to 97 atoms): 81 to 208 s each on 16 vCPUs (AMD EPYC, Intel Xeon).", "RPBE single point on a slab in our DFT code, with a search for lower electronic states, 5 runs (92 to 97 atoms): 57 to 105 s each on 16 vCPUs (AMD EPYC, Intel Xeon).", "rev-vdW-DF2 force constants of an adsorbate by finite differences in our DFT code (97 atoms): 808 s on 16 vCPUs (Intel Xeon).", "rev-vdW-DF2 relaxation with a molecule's height held in our DFT code, with the learned potential PET-MAD choosing the steps, 2 runs (97 atoms): 129 to 229 s each on 16 vCPUs (Intel Xeon)."]}